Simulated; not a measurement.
{"formula": "VNi4Pt3", "space_group": "I4/mmm", "property": "plasma frequency and Fermi velocity", "method": {"name": "r²SCAN", "program": "The DFT code and BoltzTraP2 26.3.1", "known_error": "In our tests on 28 metals, its plasma frequencies missed the measured ones by 13% in the median and were mostly too high, most of all in the magnets Fe and FeSn, at 1.7 and 2.6 times the measured."}, "notes": ["BoltzTraP2 interpolated the bands from 3344 irreducible k-points. The sums over the Fermi surface are at 300 K, without spin–orbit coupling. The plasma frequency is Drude's, unscreened. All electrons are taken to have one mean free path λ, which isn't calculated. Correlations that make electrons heavier are left out.", "These are the figures of the magnetic order that is given, and can change much with that order.", "The remaining notes are on the crystal's structure and ground state.", "r²SCAN can give a metal moments that are too large, or that the real one lacks, and can choose the wrong order."], "caution": "The crystal's structure or ground state is in some doubt; see the notes after the results.", "values": {"plasma_frequency_eV": 4.02, "rms_fermi_velocity_1e5_m_per_s": 3.22, "resistivity_times_mean_free_path_1e-16_ohm_m2": 11.4, "lowest_plasma_frequency_eV": 3.43, "highest_plasma_frequency_eV": 4.29, "resistivity_times_mean_free_path_along_best_axis_1e-16_ohm_m2": 10.3, "resistivity_times_mean_free_path_along_worst_axis_1e-16_ohm_m2": 14.5, "spin_polarisation_of_current_percent": -3}, "structure": {"cell": {"a": 3.772, "c": 14.199}, "sites": [["V", "2a", 0, 0, 0], ["Ni", "8g", 0, 0.5, 0.1208], ["Pt", "2b", 0, 0, 0.5], ["Pt", "4e", 0, 0, 0.2522]], "relaxed_in": "r²SCAN", "starting_structure": "a calculated one from the Alexandria database"}, "ground_state": {"method": "r²SCAN", "program": "dft", "energy_above_hull_meV_per_atom": 72, "magnetic_order": "ferrimagnetic", "kind_of_order_is_decided_in_this_method": false}, "notes_on_the_results": {"notes": ["The plasma frequency is 4.29 eV in the ab plane and 3.43 along c, with a root mean square of 4.02.", "The resistivity times λ is 10.3 × 10⁻¹⁶ Ω m² in the ab plane and 14.5 along c, with a harmonic mean of 11.4.", "The mean plasma frequency is 2.80 eV for the majority spin and 2.89 eV for the minority spin, which add in squares. In these sums the two spins have 0.24 and 0.51 states per eV and atom, with root-mean-square velocities of 3.97 and 2.80 × 10⁵ m/s. With one relaxation time, the current's spin polarisation is 3%, in favour of the minority spin.", "The remaining notes are on the crystal's structure and ground state.", "The magnetic order is undecided, since the lowest states are too close to rank with confidence."]}, "run_times": {"this_property": ["r²SCAN single point with band energies, 17 runs (8 atoms, 1,600 k-points, spin-polarised): from 16 s (bands at 87 k-points) to 35 s (bands at 525 k-points) on 16 vCPUs (AMD EPYC), summing to 7.3 min.", "BoltzTraP2, band interpolation and Boltzmann transport, 4 runs (8 atoms, 22 bands): from 5 s (87 irreducible k-points) to 16 s (1,183 irreducible k-points) on 4 vCPUs (AMD EPYC), summing to 35 s.", "BoltzTraP2, band interpolation and Boltzmann transport (8 atoms, 22 bands, 3,344 irreducible k-points): 75 s on 32 vCPUs (AMD EPYC).", "Together these used 2.7 vCPU-hours."]}}